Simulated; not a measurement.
{"formula": "AgMo6S8", "space_group": "R-3", "property": "vacancy", "of": {"defect": "S vacancy", "site": ["S", "6c", 0, 0, 0.2223], "ends_as": "Ag on S's site beside a vacancy of Ag", "charge": 0}, "method": {"name": "r²SCAN supercell, relaxed in a fixed cell", "program": "dft", "known_error": "In 25 pure metals the vacancy's energy was 0.3 eV from the measured one on average and up to 1.1 eV off; no alloy or metallic compound was checked, and of magnetic compounds only two oxides, whose O vacancies were 0.3 and 0.9 eV too high."}, "notes": ["It is in a supercell of 60 atoms that repeats every 10.8 Å.", "In the compound the chemical potential of S is at most its element's, and wherever it is lower, the vacancy costs less by as much.", "An element's sites are numbered in the order in which the structure lists them."], "values": {"formation_energy_with_its_atom_put_in_its_element_eV": 2.86, "the_same_with_no_atom_moved_eV": 3.63, "element_as": "orthorhombic S₈ (space group Fddd)", "change_of_net_moment_muB": 0.0}, "structure": {"cell": {"a": 9.368, "c": 10.828}, "sites": [["Ag", "3a", 0, 0, 0], ["Mo", "18f", 0.0136, 0.1729, 0.3929], ["S", "6c", 0, 0, 0.2223], ["S", "18f", 0.0192, 0.3821, 0.2514]], "relaxed_in": "r²SCAN", "starting_structure": "a calculated one from the Materials Project"}, "ground_state": {"method": "r²SCAN", "program": "dft", "energy_above_hull_meV_per_atom": 31, "magnetic_order": "none"}, "notes_on_the_results": {"notes": ["Of the sites that DFT relaxed, the cheapest is S1.", "Relaxing moves the nearest atoms: 1 Ag by 1.83 Å inwards; 3 Mo by 0.01 Å outwards. One Ag atom moves into the empty site and leaves its own, so the defect is an antisite beside a vacancy of Ag. The distances that shorten by 0.4 Å or more, to under 3.6 Å, are 3 Ag–Mo from 4.53 to 2.89 Å and 3 Ag–S from 4.43 to 3.57 Å.", "A learned potential (PET-OMat) gave DFT its first guesses. It also pushed the atoms around this vacancy to look for other minima, and the lowest that it reached in that way led DFT to the form that counts. Such a search can miss a still lower one. Also relaxed: S2, 0.06 eV higher (its largest move is Ag's 2.45 Å and its shortest new contact is Ag–Mo at 2.75 Å); S1 from its first guess, 0.51 eV higher (its largest move is Ag's 0.19 Å). Part of that comparison is only on the relaxation's coarser k-points."]}, "run_times": {"this_property": ["The learned potential PET-OMat, relaxations of a supercell with a vacancy (59 atoms, 2 defect positions): 42 s on 16 vCPUs (AMD EPYC).", "r²SCAN relaxation in a fixed cell, 7 runs (3×3×3 k-mesh): from 60 s (59 atoms, 7 steps) to 13 min (59 atoms, spin-polarised, 6 steps) on 16 vCPUs (Intel Xeon), summing to 43 min.", "r²SCAN single point, 15 runs: from 16 s (15 atoms, 540 k-points) to 29 min (59 atoms, 135 k-points, spin-polarised) on 16 vCPUs (Intel Xeon), summing to 88 min.", "r²SCAN single point (15 atoms, 108 k-points): 11 s on 4 vCPUs (Intel Xeon).", "Together these used 35 vCPU-hours.", "Its runs, timed or not, include those on the perfect crystal, but not any shared ones behind its element's energy."]}}